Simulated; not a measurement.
{"what": "the Ga 2p XPS line, atom by atom", "series": ["the Ga 2p line in this stack, by the atom's bonds and depth, with typical atoms of the commonest and the most unlike bondings"], "stack": "Al₂O₃ on As-terminated GaAs(001)", "model": "The clean cell has 242 atoms and is 11.3 × 11.3 Å in the plane. It repeats 19 Å of GaAs and 12 Å of amorphous Al₂O₃, with no vacuum. The cell is a periodic stack of 19 Å of GaAs(001), at its own r²SCAN lattice in the plane, and 12 Å of amorphous Al₂O₃, of about 3.1 g/cm³. The channel's two faces have 12 As–Al and 4 As–H bonds, and 4 As–As between their own atoms. The film has just enough oxygen to close every shell. The learned potentials NEP89 and PET-MAD melted the film and cooled it over about 110 ps, with restraints that kept the faces' chosen bonds, the layers and a small dipole, and kept it from crystallising. It was chosen from several such quenches for a clean gap and a weak field in the channel, in r²SCAN. r²SCAN made and undid 24 defects in it, to let it settle, and relaxed its atoms and its period. A real interface has many local structures, and this is only one model. Its faces' As was allowed to bond to the film's metal but not to O, which sets a large dipole. Eight As atoms there are threefold. In HSE06 the film's bands, and probably its defects' levels with them, lie 1.0 eV lower against the channel than on a cation-terminated (001) face, and the barrier for electrons is 0.4 eV in place of 1.4. Measured barriers are nearer the latter.", "method": "XPS binding energies by ΔSCF in VASP 6.6.1, with plane waves to 420 eV and PAW potentials, in the screened hybrid HSE06, the meta-GGA r²SCAN and the GGA PBEsol, each self-consistent. A binding energy is the total energy with one core electron taken from one atom, less the ground state's, with the atoms held. The valence electrons relax about the hole. The hole is spherical and has no spin, and the other core electrons are frozen, so there are no multiplets, spin–orbit splittings, satellites or widths. The structures were relaxed beforehand in our DFT code's HSE06. The runs have the one k-point (¼, ¼, ¼). The electron leaves the cell, and the hole's periodic images are removed by this study's own solution of Komsa and Pasquarello's model, with the layers' calculated optical permittivities. That leaves a lone hole at its nearest interface, with the thick layer on each side going on for ever, and with any layer of under 8.5 Å between them as it is. No layer has free carriers. The PAW files are Al_GW, As_GW, Ga_d, H and O. VASP's warning from BRMIX comes once, as a charged cell's run starts from neutral atoms' densities, and is harmless there. Where mixing didn't settle, a run went on by direct minimisation, and any error from FEXCP is that first try's.", "known_errors": "Against measurements, this study's HSE06 values (r²SCAN's at metals) were off on average by 0.32 eV (28.4%) in 55 shifts of atoms at interfaces or defects (with the right sign in 50 of the 51 of 0.3 eV or more), 0.33 eV (12.1%) in 16 shifts between layers (with the right sign in 16 of the 16 of 0.3 eV or more) and 0.42 eV (42% of a typical shift of 1 eV) in 38 lines counted from another element's or from a metal's Fermi level. Our marks are 25% with nine right signs in ten for each of the first two groups, and 0.5 eV for the third. By those, the first misses. Without GeO₂'s values, whose miss led us to change Ge's PAW file, the first group was 0.29 eV (26.6%) off, and the first misses. 49 more measured values have no calculated one. A measured peak's assignment to a bonding is itself often inferred, and some were measured on another shell, as Ga's and Ge's 3d. Of the shifts in the first two groups, Ga's 6 were 0.39 eV (55%) off, too small. As a test of the frozen core, HSE06's shifts between gas molecules were set against all-electron ΔSCF in PySCF: Ga 2p was, on average over 2 shifts, 0.08 eV (5%) too large. In r²SCAN, a cell of twice the area moved six shifts in three clean stacks by up to 0.04 eV (4% of a shift of 1 eV), and a 4 × 4 mesh of k-points by up to 0.01. A shift between two layers includes this model's interface dipole. Its error can only be judged from the band offsets, which have the functional's own error too. In our DFT code's HSE06 its barrier for holes from GaAs into amorphous Al₂O₃, as a mean over its interfaces, is 1.01 eV (36%) over the median of 3 laboratories' measurements, which span 0.7 eV.", "conventions": "A shift is positive where the binding energy is higher, and counts from a layer's mean line in the clean stack: Ga 2p from that of the GaAs. A mean line is that of the layer's regular inner atoms, with their mean initial state and the mean screening of up to three of them. A shift's initial-state part is that of the core's Kohn–Sham level in the ground state, and its final-state part is the rest, which comes from how the hole is screened. Each binding energy is calculated as a difference from the same line in a gas. A shift uses no measured value. The valence edge of GaAs is its bulk's, at the layer's middle in the clean stack, in each functional's own bands, and a crystal's includes spin–orbit coupling. Its distance from this cell's last filled level is our DFT code's, with r²SCAN's for PBEsol. A measurement from the Fermi level is higher by that level's height over the edge. An IAO charge is an atom's charge in our DFT code's intrinsic atomic orbitals, in HSE06, without the hole. Atoms keep their numbers in the clean stack. A depth counts from the plane that divides two layers, which an interface's own atoms can lie on either side of. Interface 1 is the upper As-terminated (001) face of GaAs under Al₂O₃. Interface 2 is the lower As-terminated (001) face of GaAs under Al₂O₃.", "mean_lines": [{"line": "Ga 2p", "layer": "GaAs", "inner_atoms": 32, "of_which_a_hole_counts_in_the_mean": 1, "shift_eV": "the zero", "Ga 2p binding energy from the valence edge of GaAs, less that of gaseous GaCl₃ from the vacuum, eV": {"HSE06": -9.68, "r²SCAN": -9.45, "PBEsol": -9.17}, "standard_deviation_of_their_initial_state_shifts_in_PBEsol_eV": 0.04, "slope_of_the_layer's_initial_state_shifts_along_z_in_PBEsol_eV_per_nm": -0.04, "part of the line that is screening by the other layers, in the continuum model, eV": 0.02}], "atoms_with_a_hole": [{"atom": "Ga93", "place": "2.3 Å into the GaAs from interface 1", "bonds_angstrom": {"As82": 2.435, "As87": 2.468, "As101": 2.47, "As100": 2.507}, "iao_charge": 0.08, "Ga 2p shift, eV": {"HSE06": 0.04, "r²SCAN": 0.04, "PBEsol": 0.02}, "parts_of_PBEsol's_shift_eV": {"initial_state": -0.02, "final_state": 0.04}}, {"atom": "Ga45", "place": "8.2 Å into the GaAs from interface 2", "bonds_angstrom": {"As37": 2.45, "As53": 2.45, "As50": 2.455, "As34": 2.459}, "iao_charge": 0.08, "Ga 2p shift, eV": {"HSE06": 0.01, "r²SCAN": 0.01, "PBEsol": 0.01}, "parts_of_PBEsol's_shift_eV": {"initial_state": 0.01, "final_state": 0.0}}], "agreement_of_the_functionals_on_those_shifts": {"margin": 0.1, "all methods": {"on_each_atom's_sign": {"agree": 0, "disagree": 0, "too_close_to_tell": 2}, "on_each_pair's_order": {"agree": 0, "disagree": 0, "too_close_to_tell": 1}}, "r²SCAN against HSE06": {"on_each_atom's_sign": {"agree": 0, "disagree": 0, "too_close_to_tell": 2}, "on_each_pair's_order": {"agree": 0, "disagree": 0, "too_close_to_tell": 1}, "mean_difference": 0.0, "mean_absolute_difference_as_percent_of_the_mean_size": null, "mean_absolute_difference_in_changes_between_atoms_as_percent_of_their_mean_size": null}, "PBEsol against HSE06": {"on_each_atom's_sign": {"agree": 0, "disagree": 0, "too_close_to_tell": 2}, "on_each_pair's_order": {"agree": 0, "disagree": 0, "too_close_to_tell": 1}, "mean_difference": -0.01, "mean_absolute_difference_as_percent_of_the_mean_size": null, "mean_absolute_difference_in_changes_between_atoms_as_percent_of_their_mean_size": null}}, "PBEsol's initial-state shifts of all the Ga atoms, with no hole": [{"layer": "GaAs", "bonded_to": "four As", "atoms": 48, "mean_eV": -0.01, "range_eV": [-0.25, 0.22]}], "median minutes for one hole on 32 CPUs, with each functional starting from the last one's orbitals": {"PBEsol": 4.9, "r²SCAN": 6.7, "HSE06": 34.1}, "run_times": ["single points of the ground state in VASP, in PBEsol, then r²SCAN, then HSE06 (242 atoms): 5,485 s on 32 vCPUs (AMD EPYC).", "single points with a core hole in VASP, in PBEsol, then r²SCAN, then HSE06, 2 runs (242 atoms): 2,601 to 2,899 s each on 32 vCPUs (AMD EPYC, Intel Xeon)."]}